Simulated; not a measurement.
{"formula": "C24H40N2O12", "space_group": "P-1", "property": "band gap", "method": {"name": "HSE06, without phonons or spin–orbit coupling, but for the values that name the coupling", "program": "dft", "known_error": ""}, "notes": ["HSE06's band edges were sought on its k-mesh, at points where the ground state's bands lie at or near their edges, and where its own levels pointed to a narrower gap. So a place that symmetry doesn't fix is usually taken from those bands, and is only rough.", "Coordinates of k are in the reciprocal axes of the conventional cell."], "values": {"band_gap_eV": 3.23, "gap_type": "indirect", "valence_top_at": "near k = (0.37, 0.4, −0.25)", "conduction_bottom_at": "Γ", "least_direct_gap_eV": 3.28, "least_direct_gap_at": "near k = (0.33, 0.38, −0.1)", "band_gap_with_spin_orbit_eV": 3.23}, "structure": {"cell": {"a": 7.496, "b": 8.263, "c": 11.303, "alpha": 105.77, "beta": 97.81, "gamma": 101.9}, "sites": [["C", "2i", 0.0085, 0.1572, 0.4168], ["C", "2i", 0.0504, 0.999, 0.6975], ["C", "2i", 0.0605, 0.5755, 0.0326], ["C", "2i", 0.0736, 0.6642, 0.4002], ["C", "2i", 0.1062, 0.4444, 0.6316], ["C", "2i", 0.1206, 0.8096, 0.5066], ["C", "2i", 0.124, 0.7149, 0.9762], ["C", "2i", 0.1866, 0.2673, 0.4506], ["C", "2i", 0.2373, 0.4099, 0.559], ["C", "2i", 0.2585, 0.1284, 0.911], ["C", "2i", 0.3373, 0.2985, 0.8883], ["C", "2i", 0.4206, 0.9198, 0.4679], ["H", "2i", 0.0676, -0.0197, 0.2586], ["H", "2i", 0.1115, 0.1145, 0.6736], ["H", "2i", 0.1232, 0.5986, 0.1301], ["H", "2i", 0.1357, 0.8703, 0.8211], ["H", "2i", 0.1418, 0.5581, 0.7141], ["H", "2i", 0.1413, 0.1363, 0.9581], ["H", "2i", 0.1761, 0.6326, 0.345], ["H", "2i", 0.2256, 0.3726, 0.1831], ["H", "2i", 0.2342, 0.3356, 0.8302], ["H", "2i", 0.2856, 0.2402, 0.391], ["H", "2i", 0.309, 0.9521, 0.7575], ["H", "2i", 0.3646, 0.097, 0.9706], ["H", "2i", 0.377, 0.4945, 0.5857], ["H", "2i", 0.3612, 0.9217, 0.3743], ["H", "2i", 0.3846, 0.0235, 0.1553], ["H", "2i", 0.3786, 0.3988, 0.9803], ["H", "2i", 0.4135, 0.514, 0.205], ["H", "2i", 0.4191, 0.7482, 0.1228], ["H", "2i", 0.4399, 0.2231, 0.222], ["H", "2i", 0.4694, 0.8017, 0.4584], ["O", "2i", 0.0204, 0.7223, 0.881], ["O", "2i", 0.2821, 0.8176, 0.0277], ["O", "2i", 0.2876, 0.9288, 0.5462], ["O", "2i", 0.358, 0.4063, 0.2215], ["O", "2i", 0.4631, 0.1131, 0.2291], ["O", "2i", 0.4889, 0.2893, 0.826], ["N", "2i", 0.1943, 0.978, 0.7938]], "relaxed_in": "r²SCAN+rVV10", "starting_structure": "a measured one from the Crystallography Open Database"}, "ground_state": {"method": "r²SCAN+rVV10", "program": "dft", "energy_above_hull_meV_per_atom": 150, "band_gap_eV": 2.37, "magnetic_order": "none"}, "notes_on_the_results": {"notes": ["Spin–orbit coupling doesn't change the gap in r²SCAN on this structure, and so is taken not to change HSE06's.", "The remaining notes are on the crystal's structure and ground state.", "Its volume ends 7% smaller than in the measured structure from which it began. The calculation leaves out thermal and zero-point expansion."]}, "run_times": {"this_property": ["HSE06 single point with band energies (78 atoms, 18 k-points, bands at 8 k-points): 51 s on 32 vCPUs (Intel Xeon).", "r²SCAN single point, 2 runs (78 atoms): 5 s (18 k-points) and 27 s (75 k-points) on 16 vCPUs.", "r²SCAN single point with band energies, 2 runs (78 atoms, 18 k-points): 34 s (bands at 74 k-points) and 72 s (bands at 94 k-points) on 16 vCPUs (Intel Xeon).", "r²SCAN+SOC single point with band energies (78 atoms, 18 k-points, with a search for the band edges over many further k-points): 57 s on 16 vCPUs (Intel Xeon).", "Together these used 79 vCPU-minutes.", "Of these, the runs added for a study of the band edges with spin–orbit coupling (methods run: r²SCAN, r²SCAN+SOC) used 52 vCPU-minutes.", "A calculation may also rest on runs that weren't added for it."]}}